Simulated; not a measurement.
{"formula": "MgPt4Cu3", "space_group": "Pmma", "property": "relaxed structure and formation energy", "method": {"name": "r²SCAN", "program": "our DFT code", "known_error": "On alloys and other crystals with few anions or none in our tests, it missed measured formation enthalpies by 0.05 eV per atom and volumes by 1.5% on average. Its competing phases and elements may have used any of our builds. Put on one zero, their energies agreed within 0.13 meV per atom in nine of ten, but about one magnetic run in fifty ended in another state."}, "notes": ["A learned potential took the relaxation's first steps, and DFT finished it. No distortion of lower symmetry was looked for, except any that an order of spins or orbitals brings, so the crystal may be unstable against one.", "The values with spin–orbit coupling rest on a further run, with no atom moved. All the others leave it out. In our tests on six compounds, our DFT code and VASP differed by 0.01 eV per atom on average in the coupling's effect on the formation energy.", "The hull is built from a list of measured and predicted phases of these elements, in the same method. Most of those were relaxed by a learned potential and then loosely by DFT, which in a few left the potential's cell as it was.", "In our tests the cohesive energies of 22 transition metals missed by 0.4 eV per atom on average, and a compound carries its elements' errors in proportion.", "The states at the Fermi level are averaged over about 0.1 eV.", "A label such as Pt1 counts that element's sites, in the structure's order.", "The formation energy is relative to hcp Mg, fcc Pt and fcc Cu.", "Our list of phases has no other structure of this formula, so none was compared."], "structure": {"cell": {"a": 8.734, "b": 5.701, "c": 4.466}, "sites": [["Mg", "2a", 0, 0, 0], ["Pt", "4h", 0, 0.2534, 0.5], ["Pt", "4k", 0.25, 0.2568, 0.1035], ["Cu", "2b", 0, 0.5, 0], ["Cu", "2e", 0.25, 0, 0.5963], ["Cu", "2f", 0.25, 0.5, 0.6105]], "relaxed_in": "r²SCAN", "before_relaxation": {"source": "a calculated one from the Alexandria database", "space_group": "Pmma", "cell": {"a": 8.856, "b": 5.74, "c": 4.517}, "sites": [["Mg", "2a", 0, 0, 0], ["Pt", "4h", 0, 0.2533, 0.5], ["Pt", "4k", 0.25, 0.2566, 0.1042], ["Cu", "2b", 0, 0.5, 0], ["Cu", "2e", 0.25, 0, 0.5976], ["Cu", "2f", 0.25, 0.5, 0.6111]]}}, "values": {"formation_energy_eV_per_atom": -0.335, "energy_above_hull_meV_per_atom": 56, "cohesive_energy_eV_per_atom": 4.85, "band_gap_eV": 0.0, "states_at_fermi_level_per_eV_per_atom": 0.41, "unenhanced_sommerfeld_coefficient_mJ_per_K2_per_mol_of_atoms": 0.97, "density_g_per_cm3": 14.87, "volume_Å3_per_atom": 13.9, "magnetic_order": "none", "formation_energy_with_spin_orbit_eV_per_atom": -0.311, "band_gap_with_spin_orbit_eV": 0.0, "states_at_fermi_level_with_spin_orbit_per_eV_per_atom": 0.44, "dimensions_of_bonding": 3, "is_polar": false, "nearest_neighbours_Å": {"Pt–Cu": 2.6, "Mg–Pt": 2.66}, "neighbours": {"Mg": "8 Pt (4 at 2.66 and 4 at 2.67 Å) and 4 Cu (2 at 2.83 and 2 at 2.85 Å) [cuboctahedron]", "Pt1": "6 Cu (4 at 2.64 and 2 at 2.65 Å), 2 Mg at 2.66 Å and 4 Pt (3 at 2.81 and 1 at 2.89 Å) [cuboctahedron]", "Pt2": "6 Cu at 2.60 to 2.70 Å, 2 Mg at 2.67 Å and 4 Pt (1 at 2.77, 2 at 2.81 and 1 at 2.93 Å) [anticuboctahedron]", "Cu1": "8 Pt (4 at 2.63 and 4 at 2.64 Å), 2 Cu at 2.79 Å and 2 Mg at 2.85 Å [cuboctahedron]", "Cu2": "8 Pt (2 at 2.64, 4 at 2.65 and 2 at 2.70 Å), 2 Mg at 2.83 Å and 2 Cu at 2.85 Å [anticuboctahedron]", "Cu3": "8 Pt (2 at 2.60, 4 at 2.64 and 2 at 2.65 Å) and 4 Cu (2 at 2.79 and 2 at 2.85 Å) [anticuboctahedron]"}, "lowest_mixture_of_other_formulas": [{"formula": "PtCu3", "space_group": "Pm-3m", "share_of_atoms": 0.5, "formation_energy_eV_per_atom": -0.158, "structure_is_from": "the Materials Project"}, {"formula": "MgPt3", "space_group": "Pm-3m", "share_of_atoms": 0.5, "formation_energy_eV_per_atom": -0.625, "structure_is_from": "the Materials Project"}], "energy_above_that_mixture_meV_per_atom": 56}, "notes_on_the_results": {"notes": ["No lower state came from starting with parallel spins."]}, "run_times": {"relaxation_and_ground_state": ["The learned potential PET-MAD, first guess at the structure, which DFT may not use (16 atoms): 13 s on 4 vCPUs (AMD EPYC).", "Our DFT code, r²SCAN single point, 2 runs (16 atoms): 20 s (144 k-points, light settings) and 44 s (48 k-points, spin-polarised) on 4 vCPUs (Intel Xeon).", "Our DFT code, r²SCAN single point, 3 runs (16 atoms): from 17 s (144 k-points, spin-polarised, light settings) to 24 s (384 k-points) on 16 vCPUs (Intel Xeon), summing to 60 s.", "Our DFT code, r²SCAN relaxation (16 atoms, 180 k-points, 7 steps): 18 s on 16 vCPUs (Intel Xeon).", "Our DFT code, r²SCAN single point with band energies (16 atoms, 210 k-points, bands at 205 k-points): 39 s on 16 vCPUs (Intel Xeon).", "Our DFT code, r²SCAN single point with density of states (16 atoms, 108 k-points, 864-point k-mesh for the density of states): 38 s on 16 vCPUs (Intel Xeon).", "Our DFT code, r²SCAN+SOC single point with density of states (16 atoms, 108 k-points, 864-point k-mesh for the density of states): 93 s on 16 vCPUs (Intel Xeon).", "Together these used 71 vCPU-minutes."]}}